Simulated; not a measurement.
{"formula": "C7H6N2O3", "space_group": "P2_1/c", "property": "electric field gradients and quadrupole couplings", "method": {"name": "r²SCAN+rVV10", "program": "dft", "known_error": "In our tests on 74 crystals, 83 quadrupole couplings of various elements lay typically 10% from the measured ones, and within 25% four times in five, though small ones can be far off."}, "notes": ["The gradients are for atoms at rest. Vzz is the tensor's principal value of largest size. A coupling is the size of eQVzz/h, for the isotope's tabulated quadrupole moment Q (Stone, IAEA, INDC(NDS)-0833, 2021). A site's number counts its element's sites in the structure's order.", "Our tests had no ²H, and no ¹⁴N in a molecule. Where water or a CH₃, NH₃ or NH₄ group turns, a measured coupling is an average, and can be far smaller.", "The remaining notes are on the crystal's structure and ground state.", "In a crystal of molecules, the gap in r²SCAN+rVV10 was typically 35 to 45% narrower than by G₀W₀ in our tests."], "caution": "The crystal's structure or ground state is in some doubt; see the notes after the results.", "structure": {"cell": {"a": 3.603, "b": 6.89, "c": 29.707, "beta": 110.22}, "sites": [["C", "4e", 0.0005, 0.068, 0.113], ["C", "4e", -0.0116, 0.5255, 0.6915], ["C", "4e", 0.1609, 0.2941, 0.3269], ["C", "4e", 0.1498, 0.1134, 0.9051], ["C", "4e", 0.0675, 0.1074, 0.1609], ["C", "4e", 0.2296, 0.2502, 0.3746], ["C", "4e", 0.2072, 0.1517, 0.9551], ["H", "4e", 0.0674, 0.1754, 0.0903], ["H", "4e", 0.2278, 0.1879, 0.304], ["H", "4e", 0.0472, 0.4897, 0.7287], ["H", "4e", 0.1321, 0.0355, 0.9753], ["H", "4e", 0.3473, 0.1093, 0.3884], ["H", "4e", 0.5324, 0.5506, 0.9671], ["O", "4e", 0.2588, 0.3387, 0.2208], ["O", "4e", 0.3575, 0.1009, 0.6543], ["O", "4e", 0.3579, 0.1817, 0.5229], ["N", "4e", 0.238, 0.2947, 0.18], ["N", "4e", 0.336, 0.1861, 0.4755]], "relaxed_in": "r²SCAN+rVV10", "starting_structure": "a measured one from the Crystallography Open Database"}, "values": {"sites": {"C1": {"Vzz_1e21_V_per_m2": 3.19, "asymmetry": 0.16}, "C2": {"Vzz_1e21_V_per_m2": 3.52, "asymmetry": 0.27}, "C3": {"Vzz_1e21_V_per_m2": 3.3, "asymmetry": 0.13}, "C4": {"Vzz_1e21_V_per_m2": 2.37, "asymmetry": 0.46}, "C5": {"Vzz_1e21_V_per_m2": -3.05, "asymmetry": 0.72}, "C6": {"Vzz_1e21_V_per_m2": 3.53, "asymmetry": 0.14}, "C7": {"Vzz_1e21_V_per_m2": 2.36, "asymmetry": 0.34}, "H1": {"Vzz_1e21_V_per_m2": 2.82, "asymmetry": 0.06, "isotope": "2H", "quadrupole_coupling_size_MHz": 0.195, "highest_NQR_line_MHz": 0.149}, "H2": {"Vzz_1e21_V_per_m2": 2.87, "asymmetry": 0.05, "isotope": "2H", "quadrupole_coupling_size_MHz": 0.199, "highest_NQR_line_MHz": 0.151}, "H3": {"Vzz_1e21_V_per_m2": 2.88, "asymmetry": 0.04, "isotope": "2H", "quadrupole_coupling_size_MHz": 0.199, "highest_NQR_line_MHz": 0.151}, "H4": {"Vzz_1e21_V_per_m2": 2.74, "asymmetry": 0.07, "isotope": "2H", "quadrupole_coupling_size_MHz": 0.189, "highest_NQR_line_MHz": 0.145}, "H5": {"Vzz_1e21_V_per_m2": 2.89, "asymmetry": 0.05, "isotope": "2H", "quadrupole_coupling_size_MHz": 0.2, "highest_NQR_line_MHz": 0.152}, "H6": {"Vzz_1e21_V_per_m2": 2.99, "asymmetry": 0.24, "isotope": "2H", "quadrupole_coupling_size_MHz": 0.207, "highest_NQR_line_MHz": 0.168}, "O1": {"Vzz_1e21_V_per_m2": -22.3, "asymmetry": 0.65, "isotope": "17O", "quadrupole_coupling_size_MHz": 13.8, "highest_NQR_line_MHz": 3.87}, "O2": {"Vzz_1e21_V_per_m2": -22.2, "asymmetry": 0.67, "isotope": "17O", "quadrupole_coupling_size_MHz": 13.7, "highest_NQR_line_MHz": 3.84}, "O3": {"Vzz_1e21_V_per_m2": 20.3, "asymmetry": 0.66, "isotope": "17O", "quadrupole_coupling_size_MHz": 12.6, "highest_NQR_line_MHz": 3.52}, "N1": {"Vzz_1e21_V_per_m2": -2.56, "asymmetry": 0.04, "Vzz_axis": "at 61° to its shortest bond (to O)", "isotope": "14N", "quadrupole_coupling_size_MHz": 1.26, "highest_NQR_line_MHz": 0.962}, "N2": {"Vzz_1e21_V_per_m2": -10.7, "asymmetry": 0.66, "Vzz_axis": "at 34° to its shortest bond (to C)", "isotope": "14N", "quadrupole_coupling_size_MHz": 5.27, "highest_NQR_line_MHz": 4.81}}}, "ground_state": {"method": "r²SCAN+rVV10", "program": "dft", "energy_above_hull_meV_per_atom": 489, "magnetic_order": "none"}, "notes_on_the_results": {"notes": ["By Löwdin's projections, N1's p orbital along the axis of Vzz holds 1.13 electrons, and the two across it 1.06 each on average; N2's p orbital along the axis of Vzz holds 1.51 electrons, and the two across it 1.06 each on average. These counts move charge from anions to cations, so they compare only between sites with like neighbours, and to about 0.03 electron. In our tests such counts followed large changes of a gradient, but not always those of about 10%.", "The remaining notes are on the crystal's structure and ground state.", "The crystal's relaxation moved far from the starting structure.", "Its volume ends 9% smaller than in the measured structure from which it began. The calculation leaves out thermal and zero-point expansion."]}, "run_times": {"this_property": ["r²SCAN+rVV10 single point with electric field gradients (72 atoms, 56 k-points): 42 s on 16 vCPUs (Intel Xeon).", "r²SCAN+rVV10 single point (72 atoms, 56 k-points): 62 s on 16 vCPUs (Intel Xeon).", "Together these used 28 vCPU-minutes."]}}